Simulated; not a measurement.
{"formula": "Pd3AuB", "space_group": "C2/m", "property": "plasma frequency and Fermi velocity", "method": {"name": "r²SCAN", "program": "The DFT code and BoltzTraP2 26.3.1", "known_error": "In our tests on 28 metals, its plasma frequencies missed the measured ones by 13% in the median and were mostly too high, most of all in the magnets Fe and FeSn, at 1.7 and 2.6 times the measured."}, "notes": ["BoltzTraP2 interpolated the bands from 1077 irreducible k-points. The sums over the Fermi surface are at 300 K, without spin–orbit coupling. The plasma frequency is Drude's, unscreened. All electrons are taken to have one mean free path λ, which isn't calculated. Correlations that make electrons heavier are left out."], "structure": {"cell": {"a": 9.714, "b": 5.654, "c": 5.466, "beta": 108.09}, "sites": [["Pd", "4i", 0.0478, 0, 0.2657], ["Pd", "8j", 0.2016, 0.2501, 0.7324], ["Au", "4i", 0.4495, 0, 0.7285], ["B", "4i", 0.168, 0, 0.9986]], "relaxed_in": "r²SCAN", "starting_structure": "a calculated one from the Open Quantum Materials Database"}, "values": {"plasma_frequency_eV": 5.88, "rms_fermi_velocity_1e5_m_per_s": 7.78, "resistivity_times_mean_free_path_1e-16_ohm_m2": 11.7, "lowest_plasma_frequency_eV": 5.43, "highest_plasma_frequency_eV": 6.3, "resistivity_times_mean_free_path_along_best_axis_1e-16_ohm_m2": 10.5, "resistivity_times_mean_free_path_along_worst_axis_1e-16_ohm_m2": 13.6}, "ground_state": {"method": "r²SCAN", "program": "dft", "energy_above_hull_meV_per_atom": 32, "magnetic_order": "none"}, "notes_on_the_results": {"notes": ["The plasma frequency is 6.30 eV at 6° from a, 5.88 along b and 5.43 at 6° from the normal to the ab plane, with a root mean square of 5.88. On their own k-mesh, these sums have 0.31 states per eV and atom at the Fermi level.", "The resistivity times λ is 10.5 × 10⁻¹⁶ Ω m² at 6° from a, 11.5 along b and 13.6 at 6° from the normal to the ab plane, with a harmonic mean of 11.7."]}, "run_times": {"this_property": ["r²SCAN single point with band energies, 5 runs (10 atoms, 336 k-points): from 10 s (bands at 152 k-points) to 28 s (bands at 1,077 k-points) on 16 vCPUs (AMD EPYC), summing to 87 s.", "BoltzTraP2, band interpolation and Boltzmann transport, 3 runs (10 atoms, 4 bands): from 8 s (152 irreducible k-points) to 12 s (1,077 irreducible k-points) on 4 vCPUs (AMD EPYC), summing to 30 s.", "Together these used 25 vCPU-minutes."]}}